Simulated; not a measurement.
{"formula": "LaRh2", "space_group": "Fd-3m", "property": "Bader charges", "method": {"name": "r²SCAN, with Bader's analysis of the density", "program": "our DFT code", "known_error": "In our tests on over 100 crystals, our DFT code's and VASP's mean charges of an element differed by 0.01 e in the median, and by about 0.3 e at most, in perchlorates, where our DFT code's match a calculation with all the electrons."}, "notes": ["A Bader charge is not an oxidation state: in a salt it's usually smaller, and in an alloy it also counts how the atoms share the space.", "Our own script averages the atoms' charges, and gives any maximum of the density on a bond between two like atoms of a non-metal or metalloid to those atoms.", "Electrons between the atoms, as in an electride, count as an atom's unless the density has a maximum there."], "structure": {"origin_choice": 2, "cell": {"a": 7.651}, "sites": [["La", "8a", 0.125, 0.125, 0.125], ["Rh", "16d", 0.5, 0.5, 0.5]], "relaxed_in": "r²SCAN", "starting_structure": "a measured one from the Crystallography Open Database"}, "values": {"mean_charges_e": {"La": 1.36, "Rh": -0.68}, "mean_basin_volumes_Å3": {"La": 19.5, "Rh": 18.3}}, "ground_state": {"method": "r²SCAN", "program": "our DFT code", "energy_above_hull_meV_per_atom": 0, "magnetic_order": "none"}, "run_times": {"this_property": ["Our DFT code, r²SCAN single point with Bader charges (6 atoms, 9×9×9 k-mesh): 12 s on 4 vCPUs (AMD EPYC)."]}}